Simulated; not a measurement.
{"formula": "CuPN2", "space_group": "I-42d", "property": "self-trapping of a carrier as a small polaron", "of": {"carrier": "electron"}, "method": {"name": "r²SCAN supercell at one k-point, searched from several distortions in PBEsol, with the carrier's self-interaction avoided by taking its energy from an orbital of the distorted, neutral cell and its forces from a run with a twentieth of it", "program": "VASP 6.6.1, with our DFT code for the permittivities", "known_error": "In 34 cases in oxides and halides, of which only three were free holes, it agreed with measurement on whether a carrier traps itself."}, "notes": ["A starting distortion around a single atom was calculated for Cu and P, and for no other element.", "The remaining notes are on the crystal's structure and ground state.", "The gap in r²SCAN is typically 20 to 30% too narrow, by our tests."], "structure": {"cell": {"a": 4.461, "c": 7.692}, "sites": [["Cu", "4a", 0, 0, 0], ["P", "4b", 0, 0, 0.5], ["N", "8d", 0.3341, 0.25, 0.125]], "relaxed_in": "r²SCAN", "starting_structure": "a calculated one from the Materials Project"}, "values": {"trapping_energy_eV": 0.0}, "ground_state": {"method": "r²SCAN", "program": "our DFT code", "energy_above_hull_meV_per_atom": 16, "magnetic_order": "none"}, "notes_on_the_results": {"notes": ["The supercell has 96 atoms, and its images lie 9.9 Å apart. In that cell, at one mean-value k-point, away from Γ, VASP relaxed three starting distortions with PBEsol, in which none bound the electron, and then the likeliest of them with r²SCAN. In r²SCAN, at that k-point, the undistorted cell's lowest empty orbital is 59% on Cu, 24% on P and 17% on N, counting only what lies within spheres about the atoms, which would miss much of it if it is s-like.", "No self-trapped electron was found. From the likeliest starting structure it spread too far to count as localised in both functionals, even when the forces that it exerts on the atoms were artificially increased. So the trapping energy is given as 0. A large polaron, wider than the cell, isn't ruled out."]}, "run_times": {"this_property": ["Our DFT code, r²SCAN single point (8 atoms, 5×5×5 k-mesh): 5 s on 4 vCPUs (AMD EPYC).", "Our DFT code, r²SCAN DFPT Γ-point phonons, permittivity and Born charges with their ground state (8 atoms, 200 k-points, further k-points of its own for the field's response): 14 s on 16 vCPUs (AMD EPYC)."]}}